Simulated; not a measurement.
{"formula": "Y2Ti2GeSi", "space_group": "P4mm", "property": "plasma frequency and Fermi velocity", "method": {"name": "r²SCAN", "program": "The DFT code and BoltzTraP2 26.3.1", "known_error": "In our tests on 28 metals, its plasma frequencies missed the measured ones by 13% in the median and were mostly too high, most of all in the magnets Fe and FeSn, at 1.7 and 2.6 times the measured."}, "notes": ["BoltzTraP2 interpolated the bands from 1356 irreducible k-points. The sums over the Fermi surface are at 300 K, without spin–orbit coupling. The plasma frequency is Drude's, unscreened. All electrons are taken to have one mean free path λ, which isn't calculated. Correlations that make electrons heavier are left out.", "These are the figures of the magnetic order that is given, and can change much with that order.", "The remaining notes are on the crystal's structure and ground state.", "r²SCAN can give a metal moments that are too large, or that the real one lacks, and can choose the wrong order."], "caution": "Some of these results are doubtful; see the notes after them.", "structure": {"cell": {"a": 4.032, "c": 7.707}, "sites": [["Y", "1a", 0, 0, 0], ["Y", "1b", 0.5, 0.5, 0.3033], ["Ti", "2c", 0.5, 0, 0.6555], ["Ge", "1a", 0, 0, 0.4133], ["Si", "1b", 0.5, 0.5, 0.8893]], "relaxed_in": "r²SCAN", "starting_structure": "a calculated one from the Open Quantum Materials Database"}, "values": {"plasma_frequency_eV": 2.35, "rms_fermi_velocity_1e5_m_per_s": 3.87, "resistivity_times_mean_free_path_1e-16_ohm_m2": 34.8, "lowest_plasma_frequency_eV": 0.2, "highest_plasma_frequency_eV": 2.88, "resistivity_times_mean_free_path_along_best_axis_1e-16_ohm_m2": 23.2, "resistivity_times_mean_free_path_along_worst_axis_1e-16_ohm_m2": null}, "ground_state": {"method": "r²SCAN", "program": "dft", "energy_above_hull_meV_per_atom": 0, "magnetic_order": "antiferromagnetic"}, "notes_on_the_results": {"notes": ["The plasma frequency is 2.88 eV in the ab plane and 0.20 along c, with a root mean square of 2.35. On their own k-mesh, these sums have 0.30 states per eV and atom at the Fermi level.", "The resistivity times λ is 23.2 × 10⁻¹⁶ Ω m² in the ab plane and 4500 along c, with a harmonic mean of 34.8. A product of over 999 isn't given as a value, since it is only rough, and the k-mesh's noise can make it far too low.", "A plasma frequency under 0.2 eV may be mostly the k-mesh's noise."]}, "run_times": {"this_property": ["r²SCAN single point with band energies, 10 runs (12 atoms, 392 k-points, spin-polarised): from 23 s (bands at 44 k-points) to 87 s (bands at 320 k-points) on 16 vCPUs (AMD EPYC), summing to 10 min.", "BoltzTraP2, band interpolation and Boltzmann transport, 5 runs (12 atoms): from 5 s (16 bands, 44 irreducible k-points) to 17 s (18 bands, 1,356 irreducible k-points) on 4 vCPUs, summing to 40 s.", "Together these used 2.8 vCPU-hours."]}}